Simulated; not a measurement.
{"material": "β-Al₀.₇₅In₀.₅Ga₀.₇₅O₃/β-Al₁.₂₅Ga₀.₇₅O₃ on β-Ga₂O₃(010)", "family": "junctions of β-Ga₂O₃'s alloys", "design": {"substrate": "beta-Ga2O3", "face": "010", "first": "beta-Al0.75In0.5Ga0.75O3", "second": "beta-Al1.25Ga0.75O3"}, "junction": "β-Al₀.₇₅In₀.₅Ga₀.₇₅O₃/β-Al₁.₂₅Ga₀.₇₅O₃ on β-Ga₂O₃(010)", "structure": "β-gallia", "substrate": "β-Ga₂O₃", "face": "(010)", "method": {"program": "dft", "version": "0.2.0 for most permittivities and relaxations of superlattices", "settings": "PAW at 520 eV. Each layer is relaxed in r²SCAN as a strained bulk crystal. Its band edges are those of a dielectric-dependent hybrid, which is PBE0 with its share of exact exchange set once to the inverse of the layer's electronic permittivity in r²SCAN. r²SCAN adds the shifts from a finer k-mesh and from spin–orbit coupling. The potentials at the atoms of an r²SCAN superlattice line up the two layers, whose middles are held while the interfaces relax, and the barriers are the mean of its two interfaces'."}, "check_against_measurements": {"summary": "The barrier for electrons was compared with 10 measured junctions of β-(Al,Ga)₂O₃ on β-Ga₂O₃ (Bhuiyan et al., 2020, 2021 and 2023; Wakabayashi et al., 2018), each a valence offset from photoemission plus measured gaps, with up to 52% Al, which was rounded to eighths. Its mean error was 0.07 eV in a value and 0.12 eV in a change between two junctions, but nine of the ten come from one laboratory and are uncertain by 0.15 to 0.2 eV, and four are on (100), which isn't offered here since its calculated value depends by up to 0.2 eV on where the alloy's cell is cut. The barrier for holes, on which the type of alignment rests, failed its check, and the face's effect, alloys with In or more Al, other substrates and the gaps are unchecked.", "properties": {"barrier for electrons": {"bar": "met", "least_change_taken_as_resolved": "0.2 eV"}}, "failed": {"barrier for holes": "an error in a change of 0.133 eV, against a bar of 0.06 and 0.125 for predicting no change"}}, "warnings": "An alloy is one small ordered cell, the interfaces are undoped, and the atoms don't vibrate. Whether a layer could be grown, or would relax its strain, separate or take another structure, is untested.", "definitions": "The barrier for electrons is the second layer's conduction edge less the first's, and that for holes is the first's valence edge less the second's. Of the four methods, the last is the result, and the only one that the check against measurements speaks of. The substrate only sets the lattice in the plane. Strain is positive under tension, against a lattice that in an alloy is interpolated linearly between calculated ones.", "barriers_from_the_first_layer_into_the_second_eV": {"r²SCAN": {"electrons": 1.191, "holes": -0.111}, "HSE06": {"electrons": 1.204, "holes": -0.059}, "dielectric-dependent hybrid": {"electrons": 1.304, "holes": 0.105}, "that hybrid with spin–orbit coupling": {"electrons": 1.304, "holes": 0.104}}, "calculated_alignment": "straddling (type I)", "layers": [{"material": "β-Al₀.₇₅In₀.₅Ga₀.₇₅O₃", "is_an_ordered_model_of_an_alloy": true, "strains_along_the_cell_vectors_in_the_plane_percent": [-0.58, -1.57], "principal_strains_in_the_plane_percent": [-2.19, -0.32], "strain_along_the_growth_percent": 1.06, "mean_bonds_A": {"In–O": 2.129, "Al–O": 1.969, "Al–O in tetrahedra": 1.795, "Ga–O in tetrahedra": 1.834}, "electronic_permittivity_r2scan": 3.53, "share_of_exact_exchange": 0.284, "orbitals_of_the_edges_r2scan": {"valence": {"O 2p": 0.988, "Ga 3d": 0.006}, "conduction": {"O 2s": 0.274, "O 2p": 0.111, "In 5s": 0.217, "In 5p": 0.017, "Al 3s": 0.091, "Al 3p": 0.006, "Ga 4s": 0.274, "Ga 4p": 0.01}}, "gap_eV": {"r²SCAN": 2.834, "HSE06": 3.902, "dielectric-dependent hybrid": 4.958, "that hybrid with spin–orbit coupling": 4.96}, "structure_before_relaxing_A": {"symbols": ["O", "O", "O", "O", "O", "O", "O", "O", "O", "O", "O", "O", "In", "In", "Al", "Al", "Al", "Ga", "Ga", "Ga"], "cell": [[5.809, 0.0, 0.0], [-2.925066, 11.899769, 0.0], [0.0, 0.0, 3.107559]], "positions": [[0.156354, 1.963462, 0.0], [2.764431, 2.05866, 0.0], [0.04208, 5.902285, 0.0], [2.841854, 5.997484, 0.0], [0.119503, 9.841109, 0.0], [2.72758, 9.936307, 0.0], [4.304387, 0.047599, 1.553779], [1.582036, 3.891225, 1.553779], [4.190113, 3.986423, 1.553779], [-1.306179, 7.913346, 1.553779], [1.301898, 8.008545, 1.553779], [-1.420453, 11.85217, 1.553779], [2.990452, 4.045922, 0.0], [-0.106518, 7.853848, 0.0], [1.356015, 1.903963, 1.553779], [1.527919, 9.995806, 1.553779], [4.354899, 1.070979, 0.0], [-1.470965, 10.82879, 0.0], [-0.008432, 4.878905, 1.553779], [2.892366, 7.020864, 1.553779]]}, "structure_after_relaxing_A": {"symbols": ["O", "O", "O", "O", "O", "O", "O", "O", "O", "O", "O", "O", "In", "In", "Al", "Al", "Al", "Ga", "Ga", "Ga"], "cell": [[5.809, 0.0, 0.0], [-2.925066, 11.899769, 0.0], [0.0, 0.0, 3.116755]], "positions": [[0.145768, 1.763473, 0.0], [2.730091, 1.828496, 0.0], [0.08086, 5.777494, -0.0], [2.831987, 6.11677, 0.0], [0.20731, 10.056605, -0.0], [2.676841, 10.110533, 0.0], [4.335974, 0.114774, 1.558378], [1.464657, 3.661762, 1.558378], [4.296763, 3.858793, 1.558378], [-1.407776, 8.064167, 1.558378], [1.417323, 8.223108, 1.558378], [-1.449394, 11.843774, 1.558378], [2.943137, 3.968945, 0.0], [-0.047449, 7.909539, -0.0], [1.278497, 1.741991, 1.558378], [1.56791, 10.180794, 1.558378], [4.339036, 0.994394, 0.0], [-1.466101, 10.881719, -0.0], [0.01287, 4.787979, 1.558378], [2.881037, 7.112582, 1.558378]]}}, {"material": "β-Al₁.₂₅Ga₀.₇₅O₃", "is_an_ordered_model_of_an_alloy": true, "strains_along_the_cell_vectors_in_the_plane_percent": [2.09, 2.33], "principal_strains_in_the_plane_percent": [2.06, 2.43], "strain_along_the_growth_percent": -1.56, "mean_bonds_A": {"Al–O": 1.946, "Al–O in tetrahedra": 1.797, "Ga–O in tetrahedra": 1.852}, "electronic_permittivity_r2scan": 3.28, "share_of_exact_exchange": 0.305, "orbitals_of_the_edges_r2scan": {"valence": {"O 2p": 0.98, "Al 3p": 0.006, "Ga 4p": 0.006}, "conduction": {"O 2s": 0.295, "O 2p": 0.07, "Al 3s": 0.232, "Al 3p": 0.006, "Ga 4s": 0.376, "Ga 4p": 0.022}}, "gap_eV": {"r²SCAN": 3.914, "HSE06": 5.047, "dielectric-dependent hybrid": 6.367, "that hybrid with spin–orbit coupling": 6.367}, "structure_before_relaxing_A": {"symbols": ["O", "O", "O", "O", "O", "O", "O", "O", "O", "O", "O", "O", "Al", "Al", "Al", "Al", "Al", "Ga", "Ga", "Ga"], "cell": [[5.809, 0.0, 0.0], [-2.925066, 11.899769, 0.0], [0.0, 0.0, 2.918885]], "positions": [[0.156354, 1.963462, 0.0], [2.764431, 2.05866, 0.0], [0.04208, 5.902285, 0.0], [2.841854, 5.997484, 0.0], [0.119503, 9.841109, 0.0], [2.72758, 9.936307, 0.0], [4.304387, 0.047599, 1.459442], [1.582036, 3.891225, 1.459442], [4.190113, 3.986423, 1.459442], [-1.306179, 7.913346, 1.459442], [1.301898, 8.008545, 1.459442], [-1.420453, 11.85217, 1.459442], [2.990452, 4.045922, 0.0], [-0.106518, 7.853848, 0.0], [1.356015, 1.903963, 1.459442], [1.527919, 9.995806, 1.459442], [4.354899, 1.070979, 0.0], [-1.470965, 10.82879, 0.0], [-0.008432, 4.878905, 1.459442], [2.892366, 7.020864, 1.459442]]}, "structure_after_relaxing_A": {"symbols": ["O", "O", "O", "O", "O", "O", "O", "O", "O", "O", "O", "O", "Al", "Al", "Al", "Al", "Al", "Ga", "Ga", "Ga"], "cell": [[5.809, 0.0, 0.0], [-2.925066, 11.899769, 0.0], [0.0, 0.0, 2.911936]], "positions": [[0.163925, 1.878439, 0.0], [2.797499, 2.056325, 0.0], [0.053176, 5.965688, 0.0], [2.836162, 5.921722, 0.0], [0.130848, 9.830662, 0.0], [2.664833, 9.999186, 0.0], [4.303023, 0.070143, 1.455968], [1.584389, 3.829642, 1.455968], [4.149592, 4.006646, 1.455968], [-1.25969, 7.895209, 1.455968], [1.298085, 8.052184, 1.455968], [-1.403967, 11.906521, 1.455968], [2.960225, 4.025649, 0.0], [-0.058758, 7.851049, 0.0], [1.377301, 1.873881, 1.455968], [1.480697, 10.052212, 1.455968], [4.361417, 1.082642, 0.0], [-1.487827, 10.809181, 0.0], [-0.015688, 4.853231, 1.455968], [2.904098, 7.037479, 1.455968]]}}], "superlattice": {"thicknesses_A": {"β-Al₀.₇₅In₀.₅Ga₀.₇₅O₃": 10.9, "β-Al₁.₂₅Ga₀.₇₅O₃": 10.2}, "atoms_held": [2, 5, 9, 12, 16, 19, 22, 25, 29, 32, 36, 39, 44, 47, 50, 53, 58, 61, 64, 67, 71, 74, 78, 81, 85, 88, 93, 96, 100, 103, 107, 110, 113, 116, 121, 124, 127, 130, 135, 138], "structure_before_relaxing_A": {"symbols": ["O", "O", "O", "O", "O", "O", "O", "O", "O", "O", "O", "O", "O", "O", "O", "O", "O", "O", "O", "O", "O", "O", "O", "O", "O", "O", "O", "O", "O", "O", "O", "O", "O", "O", "O", "O", "O", "O", "O", "O", "O", "O", "In", "In", "In", "In", "In", "In", "In", "Al", "Al", "Al", "Al", "Al", "Al", "Al", "Al", "Al", "Al", "Al", "Ga", "Ga", "Ga", "Ga", "Ga", "Ga", "Ga", "Ga", "Ga", "Ga", "O", "O", "O", "O", "O", "O", "O", "O", "O", "O", "O", "O", "O", "O", "O", "O", "O", "O", "O", "O", "O", "O", "O", "O", "O", "O", "O", "O", "O", "O", "O", "O", "O", "O", "O", "O", "O", "O", "O", "O", "O", "O", "Al", "Al", "Al", "Al", "Al", "Al", "Al", "Al", "Al", "Al", "Al", "Al", "Al", "Al", "Al", "Al", "Al", "Ga", "Ga", "Ga", "Ga", "Ga", "Ga", "Ga", "Ga", "Ga", "Ga", "Ga"], "cell": [[5.809, 0.0, 0.0], [-2.925066, 11.899769, 0.0], [0.0, 0.0, 21.100418]], "positions": [[0.145768, 1.763473, -0.0], [0.145768, 1.763473, 3.116755], [0.145768, 1.763473, 6.23351], [0.145768, 1.763473, 9.350265], [2.730091, 1.828496, 3.116755], [2.730091, 1.828496, 6.23351], [2.730091, 1.828496, 9.350265], [0.08086, 5.777494, -0.0], [0.08086, 5.777494, 3.116755], [0.08086, 5.777494, 6.23351], [0.08086, 5.777494, 9.350265], [2.831987, 6.11677, 3.116755], [2.831987, 6.11677, 6.23351], [2.831987, 6.11677, 9.350265], [0.20731, 10.056605, -0.0], [0.20731, 10.056605, 3.116755], [0.20731, 10.056605, 6.23351], [0.20731, 10.056605, 9.350265], [2.676841, 10.110533, 3.116755], [2.676841, 10.110533, 6.23351], [2.676841, 10.110533, 9.350265], [4.335974, 0.114774, 1.558378], [4.335974, 0.114774, 4.675133], [4.335974, 0.114774, 7.791888], [1.464657, 3.661762, 1.558378], [1.464657, 3.661762, 4.675133], [1.464657, 3.661762, 7.791888], [1.464657, 3.661762, 10.908643], [4.296763, 3.858793, 1.558378], [4.296763, 3.858793, 4.675133], [4.296763, 3.858793, 7.791888], [-1.407776, 8.064167, 1.558378], [-1.407776, 8.064167, 4.675133], [-1.407776, 8.064167, 7.791888], [-1.407776, 8.064167, 10.908643], [1.417323, 8.223108, 1.558378], [1.417323, 8.223108, 4.675133], [1.417323, 8.223108, 7.791888], [-1.449394, 11.843774, 1.558378], [-1.449394, 11.843774, 4.675133], [-1.449394, 11.843774, 7.791888], [-1.449394, 11.843774, 10.908643], [2.943137, 3.968945, -0.0], [2.943137, 3.968945, 3.116755], [2.943137, 3.968945, 6.23351], [2.943137, 3.968945, 9.350265], [-0.047449, 7.909539, 3.116755], [-0.047449, 7.909539, 6.23351], [-0.047449, 7.909539, 9.350265], [1.278497, 1.741991, 1.558378], [1.278497, 1.741991, 4.675133], [1.278497, 1.741991, 7.791888], [1.56791, 10.180794, 1.558378], [1.56791, 10.180794, 4.675133], [1.56791, 10.180794, 7.791888], [1.56791, 10.180794, 10.908643], [4.339036, 0.994394, -0.0], [4.339036, 0.994394, 3.116755], [4.339036, 0.994394, 6.23351], [4.339036, 0.994394, 9.350265], [-1.466101, 10.881719, 3.116755], [-1.466101, 10.881719, 6.23351], [-1.466101, 10.881719, 9.350265], [0.01287, 4.787979, 1.558378], [0.01287, 4.787979, 4.675133], [0.01287, 4.787979, 7.791888], [2.881037, 7.112582, 1.558378], [2.881037, 7.112582, 4.675133], [2.881037, 7.112582, 7.791888], [2.881037, 7.112582, 10.908643], [0.163925, 1.878439, 12.36461], [0.163925, 1.878439, 15.276546], [0.163925, 1.878439, 18.188482], [2.797499, 2.056325, 12.36461], [2.797499, 2.056325, 15.276546], [2.797499, 2.056325, 18.188482], [2.797499, 2.056325, 0.0], [0.053176, 5.965688, 12.36461], [0.053176, 5.965688, 15.276546], [0.053176, 5.965688, 18.188482], [2.836162, 5.921722, 12.36461], [2.836162, 5.921722, 15.276546], [2.836162, 5.921722, 18.188482], [2.836162, 5.921722, 0.0], [0.130848, 9.830662, 12.36461], [0.130848, 9.830662, 15.276546], [0.130848, 9.830662, 18.188482], [2.664833, 9.999186, 12.36461], [2.664833, 9.999186, 15.276546], [2.664833, 9.999186, 18.188482], [2.664833, 9.999186, 0.0], [4.303023, 0.070143, 10.908642], [4.303023, 0.070143, 13.820578], [4.303023, 0.070143, 16.732514], [4.303023, 0.070143, 19.64445], [1.584389, 3.829642, 13.820578], [1.584389, 3.829642, 16.732514], [1.584389, 3.829642, 19.64445], [4.149592, 4.006646, 10.908642], [4.149592, 4.006646, 13.820578], [4.149592, 4.006646, 16.732514], [4.149592, 4.006646, 19.64445], [-1.25969, 7.895209, 13.820578], [-1.25969, 7.895209, 16.732514], [-1.25969, 7.895209, 19.64445], [1.298085, 8.052184, 10.908642], [1.298085, 8.052184, 13.820578], [1.298085, 8.052184, 16.732514], [1.298085, 8.052184, 19.64445], [1.521099, 0.006752, 13.820578], [1.521099, 0.006752, 16.732514], [1.521099, 0.006752, 19.64445], [2.960225, 4.025649, 12.36461], [2.960225, 4.025649, 15.276546], [2.960225, 4.025649, 18.188482], [-0.058758, 7.851049, 12.36461], [-0.058758, 7.851049, 15.276546], [-0.058758, 7.851049, 18.188482], [-0.058758, 7.851049, 0.0], [1.377301, 1.873881, 10.908642], [1.377301, 1.873881, 13.820578], [1.377301, 1.873881, 16.732514], [1.377301, 1.873881, 19.64445], [1.480697, 10.052212, 13.820578], [1.480697, 10.052212, 16.732514], [1.480697, 10.052212, 19.64445], [4.361417, 1.082642, 12.36461], [4.361417, 1.082642, 15.276546], [4.361417, 1.082642, 18.188482], [-1.487827, 10.809181, 12.36461], [-1.487827, 10.809181, 15.276546], [-1.487827, 10.809181, 18.188482], [-1.487827, 10.809181, 0.0], [-0.015688, 4.853231, 10.908642], [-0.015688, 4.853231, 13.820578], [-0.015688, 4.853231, 16.732514], [-0.015688, 4.853231, 19.64445], [2.904098, 7.037479, 13.820578], [2.904098, 7.037479, 16.732514], [2.904098, 7.037479, 19.64445]]}, "structure_after_relaxing_A": {"symbols": ["O", "O", "O", "O", "O", "O", "O", "O", "O", "O", "O", "O", "O", "O", "O", "O", "O", "O", "O", "O", "O", "O", "O", "O", "O", "O", "O", "O", "O", "O", "O", "O", "O", "O", "O", "O", "O", "O", "O", "O", "O", "O", "In", "In", "In", "In", "In", "In", "In", "Al", "Al", "Al", "Al", "Al", "Al", "Al", "Al", "Al", "Al", "Al", "Ga", "Ga", "Ga", "Ga", "Ga", "Ga", "Ga", "Ga", "Ga", "Ga", "O", "O", "O", "O", "O", "O", "O", "O", "O", "O", "O", "O", "O", "O", "O", "O", "O", "O", "O", "O", "O", "O", "O", "O", "O", "O", "O", "O", "O", "O", "O", "O", "O", "O", "O", "O", "O", "O", "O", "O", "O", "O", "Al", "Al", "Al", "Al", "Al", "Al", "Al", "Al", "Al", "Al", "Al", "Al", "Al", "Al", "Al", "Al", "Al", "Ga", "Ga", "Ga", "Ga", "Ga", "Ga", "Ga", "Ga", "Ga", "Ga", "Ga"], "cell": [[5.809, 0.0, 0.0], [-2.925066, 11.899769, 0.0], [0.0, 0.0, 21.100418]], "positions": [[0.138954, 1.81135, 0.073671], [0.143543, 1.760974, 3.132049], [0.145768, 1.763473, 6.23351], [0.144539, 1.811541, 9.328649], [2.730403, 1.851123, 3.111002], [2.730091, 1.828496, 6.23351], [2.739109, 1.87073, 9.356788], [0.072141, 5.980841, 0.071436], [0.12646, 5.802079, 3.154159], [0.08086, 5.777494, 6.23351], [0.05926, 5.737794, 9.325427], [2.89401, 6.174243, 3.094669], [2.831987, 6.11677, 6.23351], [2.851296, 6.155338, 9.323702], [0.140688, 9.876376, 0.036772], [0.199382, 10.040517, 3.116574], [0.20731, 10.056605, 6.23351], [0.192804, 10.016082, 9.350474], [2.680876, 10.056179, 3.114178], [2.676841, 10.110533, 6.23351], [2.677807, 10.061014, 9.333339], [4.316892, 0.076081, 1.593697], [4.335974, 0.114774, 4.675133], [4.333571, 0.10449, 7.789433], [1.474771, 3.712509, 1.568425], [1.464657, 3.661762, 4.675133], [1.485955, 3.66875, 7.800592], [1.532588, 3.753407, 10.990535], [4.350285, 3.902383, 1.572313], [4.296763, 3.858793, 4.675133], [4.290706, 3.837944, 7.805206], [-1.28587, 8.014881, 1.372368], [-1.407776, 8.064167, 4.675133], [-1.402116, 8.082429, 7.805548], [-1.335386, 7.961762, 11.070971], [1.34442, 8.173345, 1.454438], [1.417323, 8.223108, 4.675133], [1.394609, 8.217126, 7.803497], [-1.446369, 11.850731, 1.582573], [-1.449394, 11.843774, 4.675133], [-1.447724, 11.856763, 7.787484], [-1.424788, 11.876504, 10.850274], [2.99822, 4.018465, 0.007041], [2.954364, 4.015859, 3.105133], [2.943137, 3.968945, 6.23351], [2.973366, 4.025848, 9.397858], [-0.069535, 7.901959, 3.075946], [-0.047449, 7.909539, 6.23351], [-0.07961, 7.855564, 9.399009], [1.295147, 1.776355, 1.601269], [1.278497, 1.741991, 4.675133], [1.288988, 1.76486, 7.777154], [1.522866, 10.122897, 1.585342], [1.56791, 10.180794, 4.675133], [1.554084, 10.157055, 7.782191], [1.516445, 10.118408, 10.846571], [4.345488, 1.006992, 0.080744], [4.332472, 1.004432, 3.126907], [4.339036, 0.994394, 6.23351], [4.343878, 1.014299, 9.321782], [-1.478174, 10.875426, 3.126635], [-1.466101, 10.881719, 6.23351], [-1.47552, 10.869052, 9.322675], [0.045683, 4.886191, 1.557422], [0.01287, 4.787979, 4.675133], [0.01349, 4.764247, 7.773704], [2.912505, 7.193066, 1.540231], [2.881037, 7.112582, 4.675133], [2.878073, 7.138896, 7.774467], [2.884942, 7.078106, 10.92505], [0.172251, 1.831326, 12.336779], [0.163925, 1.878439, 15.276546], [0.166944, 1.8283, 18.196092], [2.799808, 2.030075, 12.372719], [2.797499, 2.056325, 15.276546], [2.797597, 2.042392, 18.193282], [2.742084, 1.875571, 0.060587], [0.069198, 5.99035, 12.337756], [0.053176, 5.965688, 15.276546], [0.085988, 6.007564, 18.171584], [2.819156, 5.899048, 12.337662], [2.836162, 5.921722, 15.276546], [2.841792, 5.945122, 18.221165], [2.836951, 6.111943, 0.078898], [0.133817, 9.858186, 12.367302], [0.130848, 9.830662, 15.276546], [0.131943, 9.840828, 18.186502], [2.655594, 10.047215, 12.341045], [2.664833, 9.999186, 15.276546], [2.661118, 9.996332, 18.206357], [2.653576, 10.050141, 0.071617], [4.316981, 0.091188, 10.850365], [4.303591, 0.079608, 13.811737], [4.303023, 0.070143, 16.732514], [4.299856, 0.062887, 19.673021], [1.579794, 3.826544, 13.823987], [1.584389, 3.829642, 16.732514], [1.522813, 3.790695, 19.545178], [4.224247, 3.94755, 11.067754], [4.154288, 4.016436, 13.84677], [4.149592, 4.006646, 16.732514], [4.269259, 3.992742, 19.468245], [-1.264012, 7.886312, 13.847689], [-1.25969, 7.895209, 16.732514], [-1.226657, 7.921665, 19.635739], [1.34791, 8.127601, 10.993936], [1.302446, 8.053858, 13.826469], [1.298085, 8.052184, 16.732514], [1.303192, 8.092744, 19.663236], [1.520831, -0.004835, 13.810846], [1.521099, 0.006752, 16.732514], [1.499732, -0.030255, 19.679513], [2.953224, 3.980194, 12.418923], [2.960225, 4.025649, 15.276546], [2.959679, 4.012752, 18.145328], [-0.050433, 7.894559, 12.419763], [-0.058758, 7.851049, 15.276546], [-0.048836, 7.881985, 18.171655], [-0.035575, 7.92394, -0.012674], [1.3351, 1.807935, 10.83919], [1.374742, 1.850424, 13.804806], [1.377301, 1.873881, 16.732514], [1.331803, 1.815657, 19.677073], [1.484356, 10.079678, 13.809246], [1.480697, 10.052212, 16.732514], [1.485078, 10.080525, 19.681719], [4.360575, 1.072712, 12.333161], [4.361417, 1.082642, 15.276546], [4.354175, 1.069964, 18.204962], [-1.484947, 10.814925, 12.334735], [-1.487827, 10.809181, 15.276546], [-1.492226, 10.81161, 18.19759], [-1.483987, 10.815459, 0.075547], [0.004363, 4.816467, 10.923912], [-0.014979, 4.870163, 13.807608], [-0.015688, 4.853231, 16.732514], [0.025539, 4.923453, 19.637774], [2.903318, 7.0223, 13.807905], [2.904098, 7.037479, 16.732514], [2.922741, 7.116015, 19.647455]]}}, "run_times": ["r²SCAN relaxation of a strained layer in the DFT code (20 atoms): 46 s on 16 vCPUs (AMD EPYC).", "r²SCAN bands and permittivity of a strained layer in the DFT code (20 atoms): 107 s on 16 vCPUs (AMD EPYC).", "r²SCAN, HSE06, dielectric-dependent hybrid and spin–orbit levels of a strained layer in the DFT code (20 atoms): 70 s on 16 vCPUs (AMD EPYC).", "r²SCAN relaxation of a strained layer in the DFT code (20 atoms): 55 s on 16 vCPUs (AMD EPYC).", "r²SCAN bands and permittivity of a strained layer in the DFT code (20 atoms): 262 s on 16 vCPUs (AMD EPYC).", "r²SCAN, HSE06, dielectric-dependent hybrid and spin–orbit levels of a strained layer in the DFT code (20 atoms): 74 s on 16 vCPUs (AMD EPYC).", "r²SCAN relaxation of the superlattice (140 atoms): 108 s on 16 vCPUs (AMD EPYC)."]}